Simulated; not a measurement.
{"step": "SiH3Cl* → SiH2Cl* + H*", "face": "tetragonal MoSi₂(110)", "about": "Part of a network of reactions for the thermal atomic layer deposition of MoSi2 on itself. The slab was cut from the crystal at rev-vdW-DF2's lattice (a = 3.215, c = 7.867 Å), and is 6.8 Å thick, with its lowest 50% of atoms held and Mo and Si outermost. In rev-vdW-DF2 its surface energy is 8% above that of the lowest face that was tried, (112), at chemical potentials midway between those of the film's equilibria with its two neighbouring solids. In rev-vdW-DF2's tests of this slab with Cl, CO and an adatom, a finer k-mesh than the energies' moved an energy of adsorption by up to 0.005 eV (0.2%), a wider cell (where the site was the same) by 0.007 eV (0.3%), and more held layers by 0.04 eV (2.1%), where the percentages are of those energies' mean size. The film is taken to be this form of the crystal, though it may grow in another, or be amorphous.", "method": "Plane-wave PAW DFT in our DFT code. rev-vdW-DF2 made the structures and vibrations, from starts that learned potentials proposed, and r²SCAN+rVV10, optB88-vdW and RPBE are single points on those structures. optB88-vdW is close kin to rev-vdW-DF2, so their agreement shows little, and RPBE has no dispersion, so it binds large fragments too weakly. A star marks what is adsorbed. Each fragment is alone in its cell on a clean face, where a film that grows is crowded and rough. Energies are electronic, with no zero-point energy unless they say so. The slab is Mo28Si56, with its lowest 42 atoms held, in a cell of 1.25 nm² by 22.5 Å, with a dipole correction. Its k-mesh is 2×2 shifted for structures and 3×3 for energies, which are extrapolated from a Gaussian smearing of 0.2 eV. Each energy had a search for lower electronic states. rev-vdW-DF2's also tested for a magnet, and the other methods have spin only where it found one. Wavenumbers are with the slab held still, so by the reduced mass the stretch of a bond to one of its atoms is too low, by up to about half where that atom is much the lighter. Reactants and products are each at their lowest found, and apart, from runs that aren't among those timed here. For a metal complex that any cycle doses, a whole silane, H2, O2, O3 and N2O, that is only among the forms in which it lands from the gas. Free molecules and solids were relaxed in rev-vdW-DF2 too, in cells and meshes of their own, and each method has one cutoff for them and the slab. Atoms count as bonded within 1.22 times the sum of their covalent radii plus 0.1 Å, and hollows of different stacking aren't told apart.", "search": "The learned potential PET-MAD began 18 scans and 40 guesses with the bonds half made, and refined the lowest, which it also tried at 24 other places. Another learned potential climbed from 32 copies of the lowest tops. DFT tried 2 of the lowest paths, and a lower one may exist. Moves between sites and conformers are taken to be faster than the step. One calculator jumped between all these structures, which is the likely cause of any warning on its trajectory's energy.", "known_errors": ["Against 15 barriers of small molecules on Ru, Rh, Ir and NiAl, derived from measurements (three are those of functionals that match molecular beams, one of them RPBE), the mean absolute error was 0.41 eV (46% of the mean size) in rev-vdW-DF2, 0.50 (55%) in r²SCAN+rVV10, 0.35 (39%) in optB88-vdW and 0.16 (18%) in RPBE. On average rev-vdW-DF2 put the 7 from the gas 0.56 eV (77%) too low, the 5 splittings on the surface 0.29 eV (31%) too low and the 3 recombinations 0.28 eV (22%) too high. In rev-vdW-DF2, 29 differences between them of over 0.2 eV (0.87 on average) were 58% off, and 86% had the right sign. So rev-vdW-DF2 missed our pass mark (0.2 eV and 25%, with differences under 50% off and 85% right in sign). RPBE met it. Trends between faces are barely tested. No measured case had a halogen, a precursor or a large ligand, or was on Mo or a silicide.", "A random 162 steps were searched again on PET-MAD alone, about three times as hard and from another seed. In rev-vdW-DF2 its top was over 0.1 eV lower (about 14% of a typical barrier) in 24, and that much higher in 11. Only 10 of the lower ones were converged saddles that lead to the products, and those were at most 0.5 eV lower.", "As a test of the program alone, VASP made r²SCAN+rVV10 single points on the same structures for 1099 steps of smaller fragments without spin. Its barriers differed from our DFT code's by a mean 0.004 eV (0.6% of their mean size), and by at most 0.03."], "outcome": "The top is a saddle that was converged on DFT's forces, with a negative curvature along its mode. DFT relaxations from its two sides gave the structures before and after it. Those could stop at 0.05 eV/Å, so either may be a shelf and no true minimum.", "top_above_the_reactants_eV": {"rev-vdW-DF2": 0.18, "r²SCAN+rVV10": 0.1, "optB88-vdW": 0.23, "RPBE": 0.11, "range": "0.13 eV, 84% of their mean size (0.13 eV without RPBE)"}, "top_above_the_free_molecule_eV": {"rev-vdW-DF2": -1.43, "r²SCAN+rVV10": -1.53, "optB88-vdW": -1.29, "RPBE": -0.59, "range": "0.94 eV, 78% of their mean size (0.24 eV without RPBE)", "signs": "agree"}, "reaction_energy_eV": {"rev-vdW-DF2": 0.14, "r²SCAN+rVV10": 0.14, "optB88-vdW": 0.14, "RPBE": 0.02, "range": "0.12 eV, 109% of their mean size (0.00 eV without RPBE)", "signs": "too near zero to tell"}, "rates": {"about": "By transition-state theory, at kT/h over the highest in free energy of the top and the two sides, with no tunnelling, diffusion or count of equivalent paths. Where two fragments meet, a constant is per site, and is to be multiplied by both coverages. The adsorbate's atoms vibrate harmonically on a rigid slab, with imaginary modes and those under 50 cm⁻¹ raised to that, which understates the entropy of what is loosely bound.", "°C": [200, 300, 400], "forward": {"rev-vdW-DF2_zero_point_change_to_the_top_eV": -0.08, "rev-vdW-DF2_prefactor_over_the_top_at_300_°C_per_s": "7.8e+12", "log10_rate_constant_per_s": {"rev-vdW-DF2": [11.9, 12.1, 12.2], "r²SCAN+rVV10": [12.5, 12.7, 12.8], "optB88-vdW": [11.3, 11.6, 11.8], "RPBE": [12.5, 12.6, 12.7], "range": [1.2, 1.1, 1.0], "range_without_RPBE": [1.2, 1.1, 1.0]}}, "backward": {"rev-vdW-DF2_zero_point_change_to_the_top_eV": -0.02, "rev-vdW-DF2_prefactor_over_the_top_at_300_°C_per_s": "3.2e+12", "log10_rate_constant_per_s": {"rev-vdW-DF2": [12.3, 12.3, 12.4], "r²SCAN+rVV10": [13.0, 13.0, 13.0], "optB88-vdW": [11.8, 11.9, 12.0], "RPBE": [11.7, 11.8, 12.0], "range": [1.3, 1.2, 1.0], "range_without_RPBE": [1.2, 1.1, 1.0]}}, "from_the_gas": {"about": "Of an ideal gas that is trapped at every collision, and then either leaves or takes this step, on 15 sites a nm².", "collisions_per_site_and_s_at_10_Pa": [9900.0, 9000.0, 8300.0], "log10_chance_per_collision": {"rev-vdW-DF2": [0.0, 0.0, 0.0], "r²SCAN+rVV10": [0.0, 0.0, 0.0], "optB88-vdW": [0.0, 0.0, 0.0], "RPBE": [0.0, 0.0, 0.0], "range": [0.0, 0.0, 0.0], "range_without_RPBE": [0.0, 0.0, 0.0]}}}, "in_rev-vdW-DF2": {"apart": {"SiH3Cl*": "Si to 1 Mo; H to 1 Mo; Cl to 1 Mo", "H*": "H to 1 Mo", "SiH2Cl*": "Si to 1 Mo and 2 Si; H to 1 Mo"}, "along_the_path": {"before": {"eV_against_the_top_on_the_structures_mesh": -0.01, "parting_Si1–H3_Å": 1.88, "bonded": "Si to 2 Mo and 2 Si; H to 1 Mo (×2)"}, "top": {"eV_against_the_top_on_the_structures_mesh": 0.0, "parting_Si1–H3_Å": 2.37, "bonded": "Si to 2 Mo and 2 Si; H to 1 Mo (×2)"}, "after": {"eV_against_the_top_on_the_structures_mesh": -0.02, "parting_Si1–H3_Å": 3.06, "bonded": "Si to 1 Mo and 2 Si; H to 1 Mo (×2)"}}, "at_the_top": {"bonds_to_the_slab_Å": {"Si1–Si(s)": [2.41, 2.47], "Si1–Mo(s)": [2.71, 3.0], "H3–Mo(s)": [1.77], "H4–Mo(s)": [1.83]}, "own_bonds_Å": {"Si1–H2": 1.49, "Si1–H4": 1.78, "Si1–Cl5": 2.14}, "bader_charge_e": -0.57, "bader_charges_e": {"Si1": 1.57, "H2": -0.61, "H3": -0.33, "H4": -0.47, "Cl5": -0.73}, "work_function_eV": {"clean": 4.45, "with_it": 4.88}, "d_band_centre_of_the_bonded_atoms_when_clean_eV": -0.11, "largest_move_of_a_slab_atom_Å": 0.24, "wavenumbers_cm-1": "115i 60 79 149 165 300 409 428 523 658 728 880 1497 1639 2119", "structure_Å": "Si1 0.00 0.00 1.81; H2 -1.03 0.36 2.83; H3 0.39 2.34 1.74; H4 -0.42 -1.73 1.79; Cl5 1.75 -0.25 3.03; Si(s) 1.36 -0.05 -0.18; Si(s) -1.43 0.48 -0.15; Mo(s) -0.45 -1.94 -0.04; Mo(s) 0.38 2.33 -0.03"}}, "notes": ["In r²SCAN+rVV10 the top lies below the reactants or the products, so the barrier is only the rise to the higher of those."], "doubts": ["Some of these results are doubtful; see the notes after them."], "notes_on_the_results": {"doubts": ["On PET-MAD the molecule broke as it landed in 16 of 40 tries, so it probably also has a faster way to split than this one."]}, "run_times": ["a search for a fragment's poses with the learned potential PET-MAD (89 atoms): 419 s on 16 vCPUs (Intel Xeon).", "a search for a step's saddles with the learned potential PET-MAD (89 atoms): 1,248 s on 16 vCPUs (Intel Xeon).", "rev-vdW-DF2 search for a saddle and its ends in our DFT code, with the learned potential PET-MAD choosing the steps (89 atoms): 726 s on 16 vCPUs (Intel Xeon).", "rev-vdW-DF2 relaxation of a slab in our DFT code (84 atoms): 23 s on 16 vCPUs (AMD EPYC).", "rev-vdW-DF2 single point on a slab in our DFT code, with a search for lower electronic states, 3 runs (84 to 89 atoms): 35 to 378 s each on 16 vCPUs (AMD EPYC, Intel Xeon).", "r²SCAN+rVV10 single point on a slab in our DFT code, with a search for lower electronic states, 2 runs (84 to 89 atoms): 160 to 251 s each on 16 vCPUs (AMD EPYC, Intel Xeon).", "optB88-vdW single point on a slab in our DFT code, with a search for lower electronic states, 2 runs (84 to 89 atoms): 63 to 75 s each on 16 vCPUs (Intel Xeon).", "RPBE single point on a slab in our DFT code, with a search for lower electronic states, 2 runs (84 to 89 atoms): 26 to 101 s each on 16 vCPUs (AMD EPYC, Intel Xeon).", "searches for saddles and their ends with a learned potential, and not DFT (89 atoms): 20 s on one shared H100.", "rev-vdW-DF2 force constants of an adsorbate by finite differences in our DFT code (89 atoms): 699 s on 16 vCPUs (Intel Xeon)."]}